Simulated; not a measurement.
{"material": "amorphous SiO₂/largely crystalline HfO₂ with an oxide layer of 75% Ba and 25% Y", "family": "dipole layers between amorphous silica and largely crystalline hafnia", "design": {"dopant": "Ba", "codopant": "Y", "share": 25}, "added_cations_1e14_per_cm2": {"Ba": 5.44, "Y": 1.81}, "method": "Learned potentials made this structure. NEP89 quenched the two films, and PET-MAD relaxed them, and then, with every mass set to 25 u, melted the middle of the stack at 5000 K, held it at 3200 K for 4.5 ps, cooled it to 1400 K in 9 ps and then to 100 K, and relaxed it. r²SCAN at 500 eV (PAW, Γ point, dipole correction) then relaxed it for up to 12 steps, towards 0.12 eV/Å. Atoms tagged 0 stayed where the potentials put them, and those tagged 2 moved as one body. The undoped stacks' and crystalline oxides' values were calculated beforehand in the DFT code, with the same PAW files. A threshold shift is the vacuum step of a blank, which is the same stack with a layer of HfO₂, less this stack's.", "check_against_measurements": "This method missed its check: for six elements, differences between mean shifts were 0.32 V off, where 0.25 was allowed and predicting no change gives 0.44. That supports a large change's direction, and not its size. The other quantities are unchecked. No measured shift was compared for Ba. Measured with Y alone, in other stacks: −0.14 V for 0.1 nm of its oxide, and −0.22 V for 0.7 nm (Zheng et al., IEEE Transactions on Electron Devices, 2022).", "limits": "There is no silicon channel, gate metal or fixed charge, and the layer was put at the interface by hand. The potentials have no explicit long-range electrostatics. PET-MAD's energies favour large dipoles more than r²SCAN's do, so it probably exaggerates differences between layers. The slab's free faces can set its gap. The melt's height is fixed by an assumed volume for each oxide, which the added thickness mostly repeats.", "note": "This is one small glass. Its step scatters from glass to glass by 0.6 to 1.2 V, depending on the layer, so only the mean of many is a prediction. A state's shares are as the DFT code divides it among the atoms, and another division would give other shares.", "zero_of_the_shifts": "The blank only adds HfO₂ to HfO₂, which should shift nothing, yet its vacuum step lies 0.26 ± 0.05 V from that of the stack with no layer, for an unknown cause. So the zero of these shifts is unsure by about that much, and those from the blank were mostly more negative than the measured ones.", "threshold_shift_of_all_cells_V": {"mean": -1.22, "standard_error": 0.086, "cells": 128, "mean_from_the_stack_with_no_layer": -0.955}, "r2SCAN": {"vacuum_step_hafnia_less_silica_eV": -1.15, "slab_gap_eV": 4.316, "highest_filled_state_shares": {"O": 0.95, "Si": 0.0, "Hf": 0.05, "Ba": 0.0, "Y": 0.0}, "lowest_empty_state_shares": {"O": 0.62, "Si": 0.04, "Hf": 0.06, "Ba": 0.19, "Y": 0.09}, "threshold_shift_V": -0.219, "largest_force_left_eV_per_angstrom": 0.094, "dopants": {"Ba": {"effective_coordination_number": 5.97, "oxygen_bond_angstrom": 2.71, "share_of_its_oxygens_on_Si": 0.65, "share_of_its_oxygens_on_Hf": 0.58}, "Y": {"effective_coordination_number": 5.15, "oxygen_bond_angstrom": 2.236, "share_of_its_oxygens_on_Si": 0.7, "share_of_its_oxygens_on_Hf": 0.4}}, "Si_O_Si_bridges": 40, "oxygens_on_one_Si": 16, "O_O_bonds": 0}, "structure_from_the_learned_potentials": {"cell_angstrom": [10.5, 10.5, 30.0], "elements": "O O Si O O O O Si Si O O Si O O O Si O O Si Si Si O O Si O O O Si O O Si Si O O O O O Si Si O O O Si Si O O Si O O Si O O O O O O O O O Si O Si Si O O O O Si Si O O Si Hf O O O Hf Hf O O O Hf O Hf O Hf Hf O O Hf Hf O O O O Hf O O O O Hf Hf O Hf Hf O O O O O O O O O Hf Hf Hf Hf O O O O O Hf O O Hf O O O O Hf O O O Hf Hf O O O Hf O O O O Ba O O Y O Y Ba Ba O O O Ba O Ba Ba O", "tags": "10001011101011000110110111110011001110110101000100010101111001010000100011221212111121222222212221121212211211221112122212211111111212221122122111111111111111111", "positions_angstrom": [[9.732, 3.05, 10.334], [0.514, 7.755, 8.244], [7.578, 5.099, 6.282], [5.448, 2.96, 7.637], [9.603, 10.345, 15.966], [6.96, 9.418, 6.065], [9.257, 8.545, 11.482], [4.34, 3.216, 17.108], [2.579, 0.591, 9.628], [1.35, 4.02, 5.698], [4.319, 9.276, 12.922], [0.034, 3.964, 6.682], [1.297, 1.53, 9.71], [3.521, 8.301, 16.335], [3.249, 5.728, 5.928], [6.077, 6.374, 8.536], [7.47, 6.648, 5.709], [9.714, 6.365, 9.809], [10.215, 1.588, 10.072], [3.808, 7.034, 6.692], [5.327, 3.136, 11.269], [6.541, 4.21, 11.685], [5.039, 7.69, 5.864], [8.86, 10.069, 11.803], [2.867, 5.738, 12.362], [7.534, 10.322, 10.95], [5.956, 1.74, 10.693], [6.7, 5.865, 11.659], [6.71, 7.757, 7.969], [0.316, 5.029, 7.874], [6.281, 0.282, 10.023], [3.909, 9.296, 11.375], [4.504, 6.445, 8.066], [2.979, 3.756, 7.769], [4.417, 2.912, 12.577], [2.937, 0.122, 11.155], [5.65, 2.272, 17.41], [4.164, 3.02, 8.594], [9.576, 6.995, 11.273], [10.009, 0.638, 11.409], [4.05, 3.232, 5.446], [1.856, 6.017, 9.812], [5.555, 2.891, 6.03], [10.112, 0.038, 14.405], [9.461, 0.794, 8.876], [3.743, 1.508, 9.002], [9.966, 0.881, 7.347], [5.132, 9.637, 10.327], [0.534, 10.145, 7.034], [2.902, 4.169, 6.178], [2.411, 9.718, 8.774], [6.269, 6.333, 10.154], [6.595, 4.036, 5.518], [5.972, 6.589, 12.878], [0.008, 2.388, 7.07], [8.714, 10.321, 13.441], [8.36, 6.106, 11.936], [2.965, 8.01, 11.043], [0.565, 6.794, 11.966], [0.559, 6.25, 8.885], [9.084, 4.483, 6.117], [3.824, 9.861, 16.729], [1.488, 8.949, 7.688], [4.528, 3.783, 9.986], [8.576, 0.774, 6.537], [6.12, 1.372, 5.855], [6.996, 5.216, 7.818], [7.029, 0.372, 6.791], [2.14, 6.625, 11.294], [2.605, 8.134, 6.802], [6.599, 0.377, 8.416], [6.583, 7.89, 6.345], [0.077, 3.254, 15.671], [1.862, 0.513, 18.935], [6.445, 5.521, 24.546], [1.526, 0.273, 22.74], [4.096, 3.631, 20.46], [2.637, 9.02, 23.022], [5.023, 1.65, 20.247], [9.303, 3.771, 22.542], [4.291, 10.084, 18.302], [0.453, 6.346, 18.029], [5.011, 10.204, 15.658], [9.256, 3.784, 20.325], [4.003, 2.023, 24.511], [0.603, 10.103, 17.402], [0.051, 0.269, 24.128], [4.056, 0.273, 22.546], [9.252, 2.022, 24.502], [2.64, 2.022, 23.031], [7.887, 5.52, 23.018], [9.25, 5.525, 24.498], [6.447, 9.016, 24.547], [10.339, 1.954, 20.223], [1.194, 2.021, 24.554], [5.302, 0.267, 24.131], [4.054, 3.77, 22.547], [8.176, 8.987, 20.853], [3.753, 6.171, 15.076], [6.773, 3.768, 22.74], [2.952, 7.124, 20.055], [5.3, 7.267, 24.125], [10.054, 9.72, 19.084], [5.301, 3.768, 24.132], [7.889, 2.019, 23.024], [2.605, 2.126, 20.82], [5.805, 4.116, 19.805], [1.524, 3.77, 22.741], [4.996, 4.697, 17.078], [8.665, 3.326, 15.266], [9.301, 7.269, 22.535], [6.773, 0.269, 22.737], [0.397, 4.369, 19.271], [0.797, 7.155, 19.996], [6.644, 2.337, 19.223], [0.048, 3.77, 24.13], [3.483, 0.3, 20.081], [2.637, 5.522, 23.025], [1.193, 5.523, 24.548], [9.305, 0.274, 22.54], [8.475, 5.601, 20.893], [4.051, 7.268, 22.541], [6.446, 2.017, 24.551], [1.344, 2.508, 19.008], [3.304, 3.194, 18.443], [7.64, 0.582, 18.831], [9.016, 0.362, 20.299], [6.055, 7.264, 16.398], [2.986, 5.337, 20.884], [0.002, 5.183, 16.481], [0.499, 2.047, 17.259], [0.048, 7.27, 24.122], [2.901, 9.021, 20.837], [1.52, 7.271, 22.73], [4.003, 9.018, 24.497], [7.887, 9.019, 23.017], [4.256, 6.547, 17.132], [8.224, 3.518, 18.675], [6.771, 7.27, 22.729], [1.195, 9.017, 24.547], [9.377, 7.37, 20.435], [9.252, 9.021, 24.492], [4.002, 5.523, 24.502], [7.924, 2.14, 20.926], [1.23, 4.037, 14.236], [6.706, 8.707, 18.49], [8.985, 6.863, 18.546], [2.479, 6.257, 18.188], [3.374, 4.358, 13.936], [0.759, 9.527, 13.981], [5.087, 7.856, 14.446], [1.281, 7.151, 14.675], [7.667, 5.182, 16.817], [3.637, 2.896, 15.704], [2.386, 0.051, 16.406], [4.658, 7.26, 19.04], [7.187, 1.12, 15.656], [0.118, 1.582, 14.299], [2.824, 0.852, 13.879], [9.426, 3.641, 12.574], [0.679, 8.125, 17.087]]}, "structure_after_r2SCAN": {"cell_angstrom": [10.5, 10.5, 30.0], "elements": "O O Si O O O O Si Si O O Si O O O Si O O Si Si Si O O Si O O O Si O O Si Si O O O O O Si Si O O O Si Si O O Si O O Si O O O O O O O O O Si O Si Si O O O O Si Si O O Si Hf O O O Hf Hf O O O Hf O Hf O Hf Hf O O Hf Hf O O O O Hf O O O O Hf Hf O Hf Hf O O O O O O O O O Hf Hf Hf Hf O O O O O Hf O O Hf O O O O Hf O O O Hf Hf O O O Hf O O O O Ba O O Y O Y Ba Ba O O O Ba O Ba Ba O", "tags": "10001011101011000110110111110011001110110101000100010101111001010000100011221212111121222222212221121212211211221112122212211111111212221122122111111111111111111", "positions_angstrom": [[9.777, 3.09, 10.27], [0.514, 7.755, 8.244], [7.578, 5.099, 6.282], [5.448, 2.96, 7.637], [9.727, 10.176, 15.867], [6.96, 9.418, 6.065], [9.307, 8.551, 11.373], [4.336, 3.068, 16.999], [2.588, 0.584, 9.631], [1.35, 4.02, 5.698], [4.329, 9.177, 12.878], [0.034, 3.964, 6.682], [1.306, 1.517, 9.714], [3.588, 8.16, 16.296], [3.249, 5.728, 5.928], [6.077, 6.374, 8.536], [7.47, 6.648, 5.709], [9.711, 6.342, 9.79], [10.223, 1.612, 10.048], [3.808, 7.034, 6.692], [5.374, 3.122, 11.231], [6.608, 4.179, 11.627], [5.039, 7.69, 5.864], [8.886, 10.054, 11.763], [2.895, 5.738, 12.321], [7.524, 10.293, 10.968], [5.99, 1.726, 10.663], [6.741, 5.835, 11.633], [6.71, 7.757, 7.969], [0.316, 5.029, 7.874], [6.294, 0.259, 10.016], [3.924, 9.256, 11.335], [4.504, 6.445, 8.066], [2.979, 3.756, 7.769], [4.473, 2.882, 12.533], [2.966, 0.098, 11.143], [5.624, 2.096, 17.299], [4.164, 3.02, 8.594], [9.6, 6.99, 11.243], [9.979, 0.684, 11.388], [4.05, 3.232, 5.446], [1.863, 5.988, 9.784], [5.555, 2.891, 6.03], [10.222, -0.073, 14.313], [9.461, 0.794, 8.876], [3.743, 1.508, 9.002], [9.966, 0.881, 7.347], [5.146, 9.614, 10.297], [0.534, 10.145, 7.034], [2.902, 4.169, 6.178], [2.411, 9.718, 8.774], [6.285, 6.329, 10.147], [6.595, 4.036, 5.518], [6.009, 6.514, 12.865], [0.008, 2.388, 7.07], [8.791, 10.224, 13.408], [8.39, 6.115, 11.928], [2.974, 7.993, 10.956], [0.59, 6.791, 11.921], [0.559, 6.25, 8.885], [9.084, 4.483, 6.117], [3.912, 9.716, 16.676], [1.488, 8.949, 7.688], [4.553, 3.784, 9.974], [8.576, 0.774, 6.537], [6.12, 1.372, 5.855], [6.996, 5.216, 7.818], [7.029, 0.372, 6.791], [2.161, 6.615, 11.253], [2.605, 8.134, 6.802], [6.599, 0.377, 8.416], [6.583, 7.89, 6.345], [0.16, 3.135, 15.57], [1.898, 0.343, 18.845], [6.444, 5.316, 24.421], [1.525, 0.068, 22.615], [4.113, 3.448, 20.351], [2.636, 8.814, 22.897], [5.032, 1.474, 20.16], [9.301, 3.566, 22.417], [4.355, 9.915, 18.252], [0.485, 6.179, 17.934], [5.121, 10.032, 15.621], [9.25, 3.592, 20.193], [4.001, 1.818, 24.386], [0.69, 9.938, 17.322], [0.049, 0.064, 24.003], [4.055, 0.068, 22.421], [9.25, 1.817, 24.377], [2.638, 1.817, 22.906], [7.886, 5.315, 22.894], [9.248, 5.32, 24.373], [6.445, 8.81, 24.422], [10.34, 1.767, 20.097], [1.192, 1.816, 24.43], [5.3, 0.062, 24.006], [4.052, 3.564, 22.422], [8.187, 8.797, 20.728], [3.793, 6.078, 14.998], [6.771, 3.563, 22.615], [2.972, 6.928, 19.96], [5.299, 7.062, 24.0], [10.094, 9.553, 18.977], [5.299, 3.563, 24.007], [7.887, 1.814, 22.899], [2.61, 1.946, 20.71], [5.819, 3.936, 19.693], [1.522, 3.565, 22.616], [5.03, 4.532, 16.945], [8.748, 3.17, 15.169], [9.299, 7.064, 22.41], [6.772, 0.064, 22.612], [0.4, 4.192, 19.159], [0.813, 6.966, 19.903], [6.631, 2.145, 19.112], [0.047, 3.565, 24.005], [3.496, 0.113, 20.004], [2.636, 5.317, 22.9], [1.191, 5.318, 24.424], [9.303, 0.069, 22.415], [8.482, 5.406, 20.762], [4.05, 7.063, 22.416], [6.444, 1.812, 24.426], [1.361, 2.346, 18.915], [3.314, 3.056, 18.337], [7.669, 0.41, 18.663], [9.027, 0.178, 20.166], [6.104, 7.092, 16.34], [2.987, 5.134, 20.765], [0.029, 5.055, 16.368], [0.564, 1.906, 17.148], [0.047, 7.065, 23.997], [2.902, 8.826, 20.724], [1.518, 7.066, 22.605], [4.002, 8.813, 24.372], [7.886, 8.814, 22.892], [4.291, 6.383, 17.055], [8.221, 3.316, 18.545], [6.77, 7.064, 22.604], [1.193, 8.812, 24.422], [9.395, 7.18, 20.323], [9.251, 8.816, 24.367], [4.0, 5.318, 24.377], [7.912, 1.939, 20.796], [1.236, 3.991, 14.113], [6.733, 8.502, 18.408], [9.017, 6.687, 18.43], [2.508, 6.075, 18.084], [3.384, 4.293, 13.855], [0.864, 9.431, 13.848], [5.132, 7.779, 14.423], [1.329, 7.056, 14.604], [7.695, 5.015, 16.71], [3.581, 2.8, 15.609], [2.481, -0.092, 16.337], [4.686, 7.07, 18.97], [7.346, 0.947, 15.703], [0.222, 1.47, 14.221], [2.931, 0.769, 13.856], [9.398, 3.596, 12.531], [0.757, 7.968, 17.011]]}, "run_times": ["melt and quench of 2 cells with the learned potential PET-MAD, 64 runs (161 atoms): 1,936 to 6,638 s each on 4 vCPUs (AMD EPYC, Intel Xeon).", "r²SCAN relaxation, 128 runs (161 atoms): 107 to 960 s each on 16 vCPUs (AMD EPYC, Intel Xeon).", "HSE06 single point, 4 runs (161 atoms): 423 to 945 s each on 16 vCPUs (AMD EPYC, Intel Xeon)."]}